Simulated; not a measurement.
{"formula": "Sr2TiGeO6", "space_group": "Fm-3m", "property": "band gap", "method": {"name": "HSE06, without phonons or spin–orbit coupling, but for the values that name the coupling", "program": "dft"}, "values": {"band_gap_eV": 4.4, "gap_type": "direct", "valence_top_at": "Γ", "conduction_bottom_at": "Γ", "least_direct_gap_eV": 4.4, "band_gap_with_spin_orbit_eV": 4.38}, "structure": {"cell": {"a": 7.705}, "sites": [["Sr", "8c", 0.25, 0.25, 0.25], ["Ti", "4a", 0, 0, 0], ["Ge", "4b", 0.5, 0.5, 0.5], ["O", "24e", 0.2539, 0, 0]], "relaxed_in": "r²SCAN", "starting_structure": "a calculated one from the Alexandria database"}, "ground_state": {"method": "r²SCAN", "program": "dft", "energy_above_hull_meV_per_atom": 9, "band_gap_eV": 3.17, "magnetic_order": "none"}, "notes_on_the_results": {"notes": ["The gap with spin–orbit coupling is HSE06's, less the 0.02 eV that the coupling takes from the gap in r²SCAN on this structure."], "on_the_method": {"known_error": "In our tests on 35 oxides of early transition metals to which it gave over 4 eV, HSE06's gap was always wider than the measured one, mostly an edge of absorption, by 1.0 eV on average."}}, "run_times": {"this_property": ["HSE06 single point (10 atoms, 4×4×4 k-mesh): 20 s on 16 vCPUs (Intel Xeon).", "r²SCAN+SOC single point with band energies (10 atoms, 5×5×5 k-mesh, with a search for the band edges over many further k-points): 5 s on 16 vCPUs (AMD EPYC).", "Together these used 6.7 vCPU-minutes.", "Of these, the runs added for a study of the band edges with spin–orbit coupling (methods run: r²SCAN+SOC) used 80 vCPU-seconds.", "A calculation may also rest on runs that weren't added for it."]}}